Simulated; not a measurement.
{"formula": "Ba2AlZrS5", "space_group": "Cmc2_1", "property": "plasma frequency and Fermi velocity", "method": {"name": "r²SCAN+rVV10", "program": "The DFT code and BoltzTraP2 26.3.1", "known_error": "In our tests on 28 metals, its plasma frequencies missed the measured ones by 13% in the median and were mostly too high, most of all in the magnets Fe and FeSn, at 1.7 and 2.6 times the measured."}, "notes": ["BoltzTraP2 interpolated the bands from 1588 irreducible k-points. The sums over the Fermi surface are at 300 K, without spin–orbit coupling. The plasma frequency is Drude's, unscreened. All electrons are taken to have one mean free path λ, which isn't calculated. Correlations that make electrons heavier are left out.", "These are the figures of the magnetic order that is given, and can change much with that order."], "caution": "Some of these results are doubtful; see the notes after them.", "values": {"plasma_frequency_eV": 1.56, "rms_fermi_velocity_1e5_m_per_s": 3.13, "resistivity_times_mean_free_path_1e-16_ohm_m2": 70.9, "lowest_plasma_frequency_eV": 0.14, "highest_plasma_frequency_eV": 2.58, "resistivity_times_mean_free_path_along_best_axis_1e-16_ohm_m2": 25.8, "resistivity_times_mean_free_path_along_worst_axis_1e-16_ohm_m2": null, "spin_polarisation_of_current_percent": 9}, "structure": {"cell": {"a": 3.906, "b": 17.693, "c": 12.892}, "sites": [["Ba", "4a", 0, 0.1209, 0], ["Ba", "4a", 0, 0.1353, 0.3692], ["Al", "4a", 0, 0.4411, 0.2559], ["Zr", "4a", 0, 0.2063, 0.6621], ["S", "4a", 0, 0.0475, 0.659], ["S", "4a", 0, 0.2965, 0.0304], ["S", "4a", 0, 0.3158, 0.3051], ["S", "4a", 0, 0.3457, 0.6813], ["S", "4a", 0, 0.5007, 0.4048]], "relaxed_in": "r²SCAN+rVV10", "starting_structure": "a calculated one from the Alexandria database"}, "ground_state": {"method": "r²SCAN+rVV10", "program": "dft", "energy_above_hull_meV_per_atom": 73, "magnetic_order": "ferromagnetic", "kind_of_order_is_decided_in_this_method": false}, "notes_on_the_results": {"notes": ["The plasma frequency is 2.58 eV along a, 0.76 along c and 0.14 along b, with a root mean square of 1.56.", "The resistivity times λ is 25.8 × 10⁻¹⁶ Ω m² along a, 296 along c and 5200 along b, with a harmonic mean of 70.9. A product of over 999 isn't given as a value, since it is only rough, and the k-mesh's noise can make it far too low.", "The mean plasma frequency is 1.15 eV for the majority spin and 1.05 eV for the minority spin, which add in squares. In these sums the two spins have 0.19 and 0.05 states per eV and atom, with root-mean-square velocities of 2.58 and 4.72 × 10⁵ m/s. With one relaxation time, the current's spin polarisation is 9%, in favour of the majority spin.", "A plasma frequency under 0.2 eV may be mostly the k-mesh's noise.", "Its free electrons move almost only along one direction. Such a metal often opens a gap by a Peierls distortion, which needs a larger cell or less symmetry than the relaxation allows.", "The remaining notes are on the crystal's structure and ground state.", "The magnetic order is undecided, since the lowest states are too close to rank with confidence. DFT often gives a metal weak moments that the real one lacks, so this one's may not be real."]}, "run_times": {"this_property": ["r²SCAN+rVV10 single point with band energies, 11 runs (18 atoms, 320 k-points, spin-polarised): from 64 s (bands at 48 k-points) to 3.0 min (bands at 612 k-points) on 16 vCPUs (AMD EPYC), summing to 22 min.", "BoltzTraP2, band interpolation and Boltzmann transport, 5 runs (18 atoms): from 2 s (8 bands, 48 irreducible k-points) to 13 s (8 bands, 1,588 irreducible k-points) on 4 vCPUs (AMD EPYC), summing to 27 s.", "Together these used 6.0 vCPU-hours."]}}